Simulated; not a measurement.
{"formula": "LiSr3TcO6", "space_group": "R-3c", "property": "electric field gradients and quadrupole couplings", "method": {"name": "r²SCAN", "program": "dft", "known_error": "In our tests on 74 crystals, none a known magnet or with a U, 83 quadrupole couplings lay typically 10% from the measured ones, but small ones can be far off, and in four salts with nearly degenerate d orbitals Fe's Mössbauer splittings were mostly 1.6 to 3 times too large."}, "notes": ["The gradients are for atoms at rest. Vzz is the tensor's principal value of largest size. A coupling is the size of eQVzz/h, for the isotope's tabulated quadrupole moment Q (Stone, IAEA, INDC(NDS)-0833, 2021).", "The remaining notes are on the crystal's structure and ground state.", "r²SCAN can choose the wrong magnetic order, or give one to a crystal that really has none."], "caution": "Some of these results are doubtful; see the notes after them.", "structure": {"cell": {"a": 9.673, "c": 11.095}, "sites": [["Li", "6a", 0, 0, 0.25], ["Sr", "18e", 0.3578, 0, 0.25], ["Tc", "6b", 0, 0, 0], ["O", "36f", 0.0216, 0.1739, 0.395]], "relaxed_in": "r²SCAN", "starting_structure": "a guess, made by putting other elements into another crystal's structure, and relaxing or resizing it with learned potentials"}, "values": {"sites": {"Li": {"Vzz_1e21_V_per_m2": -0.121, "asymmetry": 0.36, "Vzz_axis": "at 18° to its shortest bond (to O)", "isotope": "7Li", "quadrupole_coupling_size_MHz": 0.117, "highest_NQR_line_MHz": 0.06}, "Sr": {"Vzz_1e21_V_per_m2": -5.07, "asymmetry": 0.84, "isotope": "87Sr", "quadrupole_coupling_size_MHz": 37.4, "highest_NQR_line_MHz": 5.86}, "Tc": {"Vzz_1e21_V_per_m2": -10.1, "asymmetry": 0.17, "isotope": "99Tc", "quadrupole_coupling_size_MHz": 31.5, "highest_NQR_line_MHz": 5.24}, "O": {"Vzz_1e21_V_per_m2": 4.22, "asymmetry": 0.08, "isotope": "17O", "quadrupole_coupling_size_MHz": 2.61, "highest_NQR_line_MHz": 0.782}}}, "ground_state": {"method": "r²SCAN", "program": "dft", "energy_above_hull_meV_per_atom": 0, "magnetic_order": "antiferromagnetic"}, "notes_on_the_results": {"notes": ["The gradients are those of the magnetic state, whose order, uneven filling of the orbitals or slight distortion can give a site a gradient or an asymmetry that the structure's symmetry forbids. Where it makes a site's atoms differ, the largest is given. Vzz runs from −5.07 to +4.56 at Sr and from −3.44 to +4.22 at O. An NQR line leaves out the hyperfine field of that order, which would split it.", "Where the asymmetry is near 1, Vzz's sign and axis say little.", "The remaining notes are on the crystal's structure and ground state.", "A distortion to a lower symmetry strains the crystal by up to 1.4% and shifts atoms by up to 0.08 Å, which is averaged out in the structure that is given.", "Without a U, the gap in r²SCAN of a compound with moments on an open d shell can be several times too narrow."]}, "run_times": {"this_property": ["r²SCAN single point with electric field gradients (44 atoms, 64 k-points, spin-polarised): 2.0 min on 16 vCPUs (Intel Xeon)."]}}